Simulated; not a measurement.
{"formula": "GeP2S6", "space_group": "R3", "property": "lattice thermal conductivity", "of": {"temperature_K": 600}, "method": {"name": "the phonons' Boltzmann equation with three-phonon, four-phonon and isotope scattering, and wave-like tunnelling between branches, on forces from r²SCAN+rVV10", "program": "The DFT code, phono3py 4.13 and FourPhonon 1.3, with our own scripts for the force constants", "known_error": "In our test of r²SCAN+rVV10 near 300 K on 14 crystals of layers or chains, and none of molecules, it was typically a factor of 1.4 from the measured value, and mostly too high."}, "notes": ["The crystal is taken as perfectly ordered, and any mixing of its elements on one kind of site, as in a solid solution, would usually lower the conductivity, and greatly if their masses differ widely.", "The conductivity is a mean over directions, for the perfect lattice as it is at 0 K, whether or not that survives to this temperature.", "The force constants were fitted to the forces in 158 randomly displaced supercells, with Born charges found by perturbation theory with r²SCAN.", "Across weak bonds the value is the least sure: in three layered crystals, other random supercells moved it by 11 to 24%, and the ratio of the best direction to the worst by up to 37%.", "The strongest bonds set the cubic forces' share, which says little of a loosely held atom.", "The carriers' medians are weighted by the heat that each mode carries, and that of the free path needn't be the product of the other two. These medians follow whichever modes still carry the heat, so more scattering can raise them.", "The carriers' speed along a direction is only its part that way, and the figures that name no direction are of the mean.", "Branches are counted from the lowest at each wavevector.", "The phonons' mesh has 1,089 wavevectors, and a listed mode's share of the heat is that of all its equivalent wavevectors together. The modes nearest Γ also stand for the longer waves that the mesh misses, so their shares, and those of the lowest frequencies, depend on the mesh.", "Tunnelling between branches is in the conductivity, and is left out of the shares of the heat and of the medians.", "An element's sites are numbered in the order in which the structure lists them.", "Wavevectors q are in the reciprocal axes of the conventional cell.", "The remaining notes are on the crystal's structure and ground state.", "The gap in r²SCAN+rVV10 is typically 20 to 30% too narrow, by our tests."], "structure": {"cell": {"a": 5.881, "c": 19.144}, "sites": [["Ge", "3a", 0, 0, 0], ["P", "3a", 0, 0, 0.2755], ["P", "3a", 0, 0, 0.39], ["S", "9b", 0.0113, 0.3548, 0.7497], ["S", "9b", 0.0129, 0.6565, 0.5833]], "relaxed_in": "r²SCAN+rVV10", "starting_structure": "a calculated one from the Alexandria database"}, "values": {"conductivity_W_per_m_K": 3.0, "conductivity_by_axis_W_per_m_K": {"a": 4.1, "b": 4.1, "c": 0.98}, "isotopically_pure_conductivity_W_per_m_K": 3.1, "conductivity_in_100_nm_grains_W_per_m_K": 2.2, "conductivity_by_axis_within_one_100_nm_grain_W_per_m_K": {"a": 2.9, "b": 2.9, "c": 0.66}, "frequency_below_which_heat_is_carried_in_100_nm_grains_cm-1": {"50%": 60, "90%": 97}, "percent_of_heat_by_the_lowest_three_branches_in_100_nm_grains": 93, "lattice_thermal_diffusivity_mm2_per_s": 1.6, "isochoric_heat_capacity_MJ_per_m3_K": 1.86, "heat_carriers": {"median_free_path_nm": 37, "median_speed_km_per_s": 3.3, "median_lifetime_ps": 9.8, "percent_of_heat_capacity_that_carries_half_the_heat": 0.78}, "heat_carriers_along_the_best_direction": {"median_speed_km_per_s": 3.0, "median_lifetime_ps": 8.8, "percent_of_heat_capacity_that_carries_half_the_heat": 0.48}, "heat_carriers_along_the_worst_direction": {"median_speed_km_per_s": 2.1, "median_lifetime_ps": 16, "percent_of_heat_capacity_that_carries_half_the_heat": 0.11}, "frequency_below_which_heat_is_carried_cm-1": {"50%": 53, "90%": 88}, "percent_of_heat_by_frequency_cm-1": {"0 to 40": 38, "40 to 60": 22, "60 to 80": 22, "80 to 100": 11, "100 to 120": 3, "over 120": 4}, "percent_of_heat_by_branch": {"1": 22, "2": 28, "3": 45, "4": 1, "5": 1, "6": 1, "7 to 27": 2}, "modes_that_carry_the_most_heat": [{"branch": 3, "at": "q = (1/11, 0, 0)", "equivalent_wavevectors": 6, "frequency_cm-1": 35, "speed_km_per_s": 5.8, "lifetime_ps": 24, "percent_of_heat": 6.0}, {"branch": 3, "at": "q = (0, 1/11, 1/3)", "equivalent_wavevectors": 6, "frequency_cm-1": 37, "speed_km_per_s": 5.6, "lifetime_ps": 19, "percent_of_heat": 3.9}, {"branch": 3, "at": "q = (1/11, 0, 1/3)", "equivalent_wavevectors": 6, "frequency_cm-1": 37, "speed_km_per_s": 5.6, "lifetime_ps": 19, "percent_of_heat": 3.8}, {"branch": 2, "at": "q = (1/11, 0, 0)", "equivalent_wavevectors": 6, "frequency_cm-1": 22, "speed_km_per_s": 3.6, "lifetime_ps": 32, "percent_of_heat": 3.1}, {"branch": 3, "at": "q = (1/11, 1/11, 0)", "equivalent_wavevectors": 6, "frequency_cm-1": 60, "speed_km_per_s": 5.3, "lifetime_ps": 11, "percent_of_heat": 1.8}, {"branch": 2, "at": "q = (0, 1/11, 1/3)", "equivalent_wavevectors": 6, "frequency_cm-1": 24, "speed_km_per_s": 3.2, "lifetime_ps": 25, "percent_of_heat": 1.8}, {"branch": 1, "at": "q = (1/11, 0, 1/3)", "equivalent_wavevectors": 6, "frequency_cm-1": 23, "speed_km_per_s": 2.9, "lifetime_ps": 30, "percent_of_heat": 1.7}, {"branch": 2, "at": "q = (1/11, 0, 1/3)", "equivalent_wavevectors": 6, "frequency_cm-1": 24, "speed_km_per_s": 3.2, "lifetime_ps": 24, "percent_of_heat": 1.6}], "heat_capacity_weighted_anharmonic_linewidth_percent_of_frequency": 3.7, "cubic_forces_at_classical_thermal_displacements_percent_of_harmonic": 22, "four_phonon_percent_of_heat_carrying_phonons_scattering": 9, "tunnelling_percent_of_conductivity": 5}, "ground_state": {"method": "r²SCAN+rVV10", "program": "dft", "energy_above_hull_meV_per_atom": 14, "magnetic_order": "none"}, "notes_on_the_results": {"notes": ["The conductivity would be 11% higher without four-phonon scattering, and 2% lower in the relaxation-time approximation.", "Our own correction for the longest sound waves, which phono3py's mesh samples poorly, gives 11% of the conductivity.", "The grains' walls are taken to scatter every phonon. The conductivity in grains includes 0.17 W/(m K) of tunnelling, which was calculated again with the walls' scattering added to the modes' widths. The values by axis within one grain include tunnelling.", "Tunnelling isn't calculated again for the mean values without four-phonon scattering and with one isotope of each element, but is held at 0.17 W/(m K).", "By the fitted force constants, the lowest optical mode at Γ is 98 cm⁻¹, with 92% of its kinetic energy on S (47% on S1 and 45% on S2); and the lowest mode of the waves that double the cell, at q = (0, 0, 3/2), is 28 cm⁻¹, moving the atoms mostly perpendicular to c, with 56% of its kinetic energy on S (29% on S1 and 27% on S2), 25% on Ge and 19% on P. Under 40 cm⁻¹ the fit can be off by tens of cm⁻¹, and can hide a weak instability. A mode can be low because its atoms are heavy, so these shares needn't show which atom is held most loosely.", "A separate calculation of its harmonic spectrum, by frozen waves, found no imaginary mode at its own wavevectors."]}, "run_times": {"this_property": ["Drawing of randomly displaced supercells: 2 s on 4 vCPUs (AMD EPYC).", "r²SCAN+rVV10 single point, 130 runs: from 5 s (36 atoms, 12 k-points) to 21 s (45 atoms, 3×3×3 k-mesh) on 16 vCPUs (AMD EPYC), summing to 18 min.", "r²SCAN+rVV10 single point, 32 runs (27 atoms): from 11 s to 14 s (both of those: 12 k-points) on 4 vCPUs (AMD EPYC), summing to 7.0 min.", "r²SCAN DFPT permittivity and Born charges with their ground state (9 atoms, 128 k-points, further k-points of its own for the field's response): 14 s on 16 vCPUs (AMD EPYC).", "phono3py and FourPhonon, phonon Boltzmann transport with three-phonon scattering and randomly sampled four-phonon processes, after a fit of force constants to given forces (9 atoms, 1,089 three-phonon q-points): 7.5 min on 16 vCPUs (AMD EPYC).", "Together these used 7.4 vCPU-hours."]}}